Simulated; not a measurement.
{"material": "amorphous Si₆₀Y₂₃Zr₁₇ oxynitride with 29% N", "family": "silicate glasses and oxynitrides", "design": {"base": "Si", "second": "Y", "second_percent": 23, "third": "Zr", "third_percent": 17, "fourth": null, "fourth_percent": 0, "nitrogen": 29}, "nominal_atomic_percent": {"N": 18.04, "O": 44.17, "Si": 22.67, "Y": 8.69, "Zr": 6.42}, "method": "One cell of this glass, which learned potentials quenched from the melt and DFT then relaxed. One cell's values scatter about the glass's. Springs kept the hot anions from pairing. So fast a quench leaves more disorder than a real glass has, and the composition may really crystallise or unmix. VASP then calculated the cells in r²SCAN+rVV10 at one k-point, without spin. A cell counts as relaxed if no force is over 0.15 eV/Å. A learned potential proposes how the ions follow a strain or a field, and directions in which it slides are pinned. That can leave one cell's modulus a fifth too high. The moduli are Voigt's averages, an upper bound. Neighbours are counted within 1.32 times the cation's usual distance to its three nearest anions, and their means are over the cations. The mean bond length averages each kind of bond's median. The formation energy is from the elements' crystals and molecules, whose runs had their own cutoff and k-meshes, with no correction. The electrons' responses are plain r²SCAN's. The spectrum is of independent electrons on a finer mesh, with the empty bands raised by HSE06's shift. Tauc's line is fitted where α is 30,000 to 200,000 per cm, and no gap is given where it ends well below the cells' lowest transitions. The index is at 633 nm, from ε∞ in a finite field, with that spectrum's dispersion.", "check_against_measurements": {"summary": "Against measurements on dense films and bulk glasses of oxides and oxynitrides, this method's mean error, and its root-mean-square error in a change, were: density 1% low and 5% (45 cases); Young's modulus 18% low and 21% (29 cases); index 1% high and 3% (34 cases); dielectric constant κ 3% low and 37% (76 cases); Tauc gap 13% low and 23% (31 cases, and 1 with no value). Over amorphous materials of all sorts, they were 1% high and 2% for 50 bond lengths, and 1% high and 13% for 53 coordination numbers. No formation energy or thermal conductivity was compared.", "properties": {"density": {"bar": "met", "least_change_taken_as_resolved": "12%"}, "Young's modulus": {"bar": "missed, with an error in a change of 21% (23% among films), against a bar of 11% and 64% for predicting no change", "least_change_taken_as_resolved": "26%"}, "refractive index": {"bar": "missed, with an error in a change of 4.1% among films, against a bar of 3.5% and 19% for predicting no change", "least_change_taken_as_resolved": "7%"}, "dielectric constant κ": {"bar": "missed, with an error in a change of 37% (45% among films), against a bar of 15% and 90% for predicting no change", "least_change_taken_as_resolved": "57%"}, "Tauc gap": {"bar": "missed, with an error in a change of 23%, against a bar of 9% and 39% for predicting no change", "least_change_taken_as_resolved": "26%"}, "mean bond length": {"bar": "missed, with an error in a change of 2.7% among films, against a bar of 2% and 22% for predicting no change", "least_change_taken_as_resolved": "4%"}, "mean coordination number": {"bar": "missed, with an error in a change of 13% (15% among films), against a bar of 10% and 69% for predicting no change", "least_change_taken_as_resolved": "17%"}}}, "atoms_in_the_cell": {"N": 18, "O": 43, "Si": 23, "Y": 8, "Zr": 6}, "density_g_per_cm3": 3.798, "youngs_modulus_gpa": 109.093, "mean_coordination": 4.838, "mean_bond_length_angstrom": 1.962, "formation_energy_ev_per_atom": -2.666, "bulk_modulus_gpa": 93.878, "shear_modulus_gpa": 41.756, "failures": [], "structure_from_the_learned_potential": {"cubic_cell_side_angstrom": 10.768, "positions_angstrom": {"N": [[3.527, 3.647, 7.225], [7.069, 3.462, 4.039], [7.803, 0.784, 4.777], [2.104, 7.129, 3.076], [5.019, 2.602, 9.293], [5.499, 3.896, 0.915], [7.401, 9.368, 6.553], [5.325, 5.325, 5.519], [5.647, 6.874, 1.409], [7.617, 8.791, 3.753], [5.997, 2.808, 6.515], [3.415, 5.071, 2.008], [10.552, 7.501, 9.345], [7.881, 6.86, 10.452], [9.756, 2.408, 10.481], [4.106, 3.387, 4.326], [9.771, 4.374, 4.121], [9.812, 5.193, 10.644]], "O": [[4.627, 7.674, 4.196], [0.183, 0.165, 10.265], [1.934, 1.173, 5.825], [8.059, 5.158, 2.106], [8.55, 6.677, 7.637], [0.414, 9.926, 5.272], [7.98, 5.963, 4.854], [8.272, 8.962, 9.078], [2.916, 6.059, 6.106], [4.185, 0.922, 7.305], [4.032, 5.68, 10.283], [1.747, 2.402, 0.043], [0.726, 4.844, 2.003], [6.68, 9.215, 0.803], [4.298, 9.767, 2.025], [4.811, 8.483, 6.72], [0.722, 4.046, 6.545], [9.42, 3.649, 8.131], [7.521, 3.902, 9.807], [1.463, 6.666, 0.413], [10.084, 1.925, 6.261], [1.817, 9.469, 1.33], [10.048, 9.667, 2.807], [9.266, 7.371, 1.871], [5.95, 10.22, 8.841], [0.879, 2.17, 8.472], [6.883, 1.618, 0.154], [3.497, 1.237, 1.456], [5.507, 9.945, 4.598], [2.013, 0.04, 3.314], [8.676, 1.558, 2.482], [5.927, 1.466, 2.709], [3.053, 7.849, 8.876], [0.948, 2.558, 3.639], [5.497, 7.816, 9.63], [10.227, 7.619, 4.291], [3.416, 10.297, 9.959], [2.849, 9.388, 5.241], [8.171, 0.637, 8.424], [4.909, 6.031, 7.952], [1.644, 4.797, 4.359], [1.285, 5.078, 9.106], [1.912, 9.948, 7.626]], "Si": [[2.843, 10.577, 1.955], [4.773, 2.423, 7.612], [4.397, 8.913, 5.245], [4.763, 5.434, 1.013], [7.36, 1.799, 3.436], [8.764, 6.086, 0.95], [6.251, 3.04, 10.367], [7.208, 9.976, 5.008], [8.887, 7.436, 9.081], [9.174, 8.307, 3.22], [6.503, 7.691, 0.128], [4.255, 6.877, 9.192], [4.123, 5.213, 6.767], [5.689, 3.697, 5.116], [0.41, 6.062, 9.999], [8.191, 4.765, 3.713], [0.492, 1.763, 10.074], [7.431, 9.993, 8.128], [1.732, 10.368, 6.094], [9.153, 3.809, 9.836], [0.475, 4.096, 3.409], [10.71, 2.922, 7.382], [1.902, 5.987, 1.838]], "Y": [[7.974, 1.972, 6.804], [1.395, 9.078, 9.93], [6.76, 7.011, 6.413], [10.283, 0.944, 4.169], [2.82, 3.662, 9.519], [10.151, 5.892, 5.739], [5.222, 0.182, 0.15], [8.811, 0.606, 0.37]], "Zr": [[5.786, 8.589, 2.669], [2.298, 3.064, 5.472], [1.162, 8.89, 3.45], [4.411, 2.804, 2.354], [4.003, 9.888, 8.151], [3.494, 5.819, 4.134]]}}, "structure_relaxed_by_dft": {"cubic_cell_side_angstrom": 10.754, "positions_angstrom": {"N": [[3.572, 3.637, 7.178], [7.022, 3.432, 3.928], [7.799, 0.767, 4.597], [2.118, 7.124, 3.084], [5.034, 2.624, 9.243], [5.442, 3.879, 0.89], [7.413, 9.715, 6.609], [5.365, 5.307, 5.51], [5.634, 6.855, 1.434], [7.573, 8.661, 3.914], [6.044, 2.744, 6.454], [3.388, 5.067, 1.998], [10.524, 7.509, 9.316], [7.879, 6.854, 10.452], [9.781, 2.443, 10.443], [4.111, 3.41, 4.298], [9.76, 4.244, 4.087], [9.82, 5.209, 10.611]], "O": [[4.615, 7.661, 4.245], [0.226, 0.195, 10.261], [1.927, 1.187, 5.83], [8.068, 5.087, 2.059], [8.491, 6.725, 7.588], [0.388, 9.924, 5.304], [8.005, 5.875, 4.805], [8.241, 8.948, 9.109], [2.926, 6.034, 6.104], [4.204, 0.911, 7.292], [4.017, 5.707, 10.274], [1.791, 2.447, 0.022], [0.714, 4.864, 1.986], [6.673, 9.192, 0.874], [4.241, 9.721, 2.09], [4.871, 8.508, 6.736], [0.716, 3.995, 6.521], [9.418, 3.692, 8.107], [7.518, 3.942, 9.818], [1.455, 6.697, 0.407], [10.02, 1.884, 6.25], [1.767, 9.429, 1.352], [9.976, 9.61, 2.879], [9.21, 7.324, 1.936], [5.942, 10.25, 8.94], [0.883, 2.164, 8.442], [6.867, 1.647, 0.148], [3.439, 1.203, 1.485], [5.491, 9.948, 4.592], [1.929, 0.028, 3.332], [8.674, 1.583, 2.364], [5.882, 1.431, 2.6], [3.059, 7.871, 8.859], [1.029, 2.541, 3.561], [5.494, 7.829, 9.649], [10.224, 7.548, 4.339], [3.427, 10.286, 10.008], [2.842, 9.393, 5.268], [8.203, 0.671, 8.627], [4.91, 6.042, 7.944], [1.608, 4.794, 4.36], [1.322, 5.114, 9.066], [1.918, 9.963, 7.655]], "Si": [[2.789, 10.536, 1.984], [4.812, 2.416, 7.57], [4.388, 8.924, 5.273], [4.744, 5.427, 1.012], [7.338, 1.794, 3.293], [8.766, 6.063, 0.944], [6.245, 3.06, 10.336], [7.183, 10.007, 4.988], [8.861, 7.424, 9.059], [9.13, 8.238, 3.301], [6.5, 7.679, 0.16], [4.259, 6.894, 9.175], [4.163, 5.207, 6.753], [5.708, 3.669, 5.078], [0.421, 6.079, 9.96], [8.199, 4.677, 3.656], [0.523, 1.796, 10.056], [7.422, 10.043, 8.248], [1.712, 10.369, 6.118], [9.148, 3.83, 9.8], [0.488, 4.063, 3.367], [10.659, 2.889, 7.365], [1.897, 6.0, 1.825]], "Y": [[7.923, 1.655, 6.724], [1.386, 9.077, 9.918], [6.788, 7.026, 6.243], [10.286, 0.957, 4.083], [2.86, 3.694, 9.481], [10.152, 5.782, 5.733], [5.226, 0.21, 0.256], [8.798, 0.618, 0.23]], "Zr": [[5.757, 8.56, 2.699], [2.316, 3.068, 5.465], [1.118, 8.852, 3.485], [4.337, 2.804, 2.331], [4.017, 9.895, 8.195], [3.473, 5.819, 4.134]]}}, "run_times": ["melt and quench on the learned potential PET-MAD-S 1.6 (with VASP's single points, to correct its pressure), 6 runs (98 to 103 atoms): 4,229 to 4,882 s each on 4 vCPUs (AMD EPYC).", "r²SCAN+rVV10 relaxation in VASP, 6 runs (98 to 103 atoms): 318 to 752 s each on 16 vCPUs (AMD EPYC, Intel Xeon).", "r²SCAN response to a field in VASP, 4 runs (98 to 103 atoms): 1,193 to 1,836 s each on 16 vCPUs (AMD EPYC).", "r²SCAN+rVV10 force constants in VASP, 4 runs (98 to 103 atoms): 366 to 775 s each on 16 vCPUs (AMD EPYC, Intel Xeon).", "r²SCAN+rVV10 elastic constants in VASP, 6 runs (98 to 103 atoms): 511 to 895 s each on 16 vCPUs (AMD EPYC, Intel Xeon).", "HSE06 levels in VASP, 4 runs (98 to 103 atoms): 114 to 324 s each on 16 vCPUs (AMD EPYC, Intel Xeon).", "r²SCAN optical spectrum in VASP, 4 runs (98 to 103 atoms): 349 to 440 s each on 16 vCPUs (AMD EPYC, Intel Xeon)."]}